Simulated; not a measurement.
{"formula": "Ba2ScAsO6", "space_group": "Fm-3m", "property": "relaxed structure and formation energy", "method": {"name": "r²SCAN", "program": "dft", "known_error": "On oxides and halides in our tests, it missed measured formation enthalpies by 0.07 eV per atom and volumes by 1% on average. Its competing phases and elements may have used any of our builds. Put on one zero, their energies agreed within 0.13 meV per atom in nine of ten, but about one magnetic run in fifty ended in another state."}, "notes": ["A learned potential took the relaxation's first steps, and DFT finished it. No distortion of lower symmetry was looked for, except any that an order of spins or orbitals brings, so the crystal may be unstable against one.", "The hull is built from a list of measured and predicted phases of these elements, in the same method. Most of those were relaxed by a learned potential and then loosely by DFT, which in a few left the potential's cell as it was.", "In our tests the cohesive energies of 22 transition metals missed by 0.4 eV per atom on average, and a compound carries its elements' errors in proportion.", "The formation energy is relative to bcc Ba, hcp Sc (ferromagnetic in r²SCAN, unlike the real metal; the moments lower that metal by about 40 meV per Sc atom), black As (not its usual form) and O₂ molecules.", "Our list of phases has no other structure of this formula, so none was compared.", "The gap in r²SCAN is typically 20 to 30% too narrow, by our tests."], "values": {"formation_energy_eV_per_atom": -2.824, "energy_above_hull_meV_per_atom": 78, "cohesive_energy_eV_per_atom": 5.63, "band_gap_eV": 3.43, "gap_is_direct": false, "least_direct_gap_eV": 3.48, "density_g_per_cm3": 6.35, "volume_Å3_per_atom": 12.82, "magnetic_order": "none", "dimensions_of_bonding": 3, "is_polar": false, "nearest_neighbours_Å": {"As–O": 1.87, "Sc–O": 2.13, "Ba–O": 2.83}, "neighbours": {"Ba": "12 O at 2.83 Å [BaO₁₂ cuboctahedron]", "Sc": "6 O at 2.13 Å [ScO₆ octahedron]", "As": "6 O at 1.87 Å [AsO₆ octahedron]", "O": "1 As at 1.87 Å, 1 Sc at 2.13 Å (As–O–Sc 180°) and 4 Ba at 2.83 Å"}, "shortest_distances_of_other_pairs_Å": {"Ba–Sc": 3.47}, "lowest_mixture_of_other_formulas": [{"formula": "Ba3(AsO4)2", "space_group": "R-3m", "share_of_atoms": 0.65, "formation_energy_eV_per_atom": -2.524, "structure_is_from": "the Materials Project"}, {"formula": "BaSc2O4", "space_group": "C2/c", "share_of_atoms": 0.35, "formation_energy_eV_per_atom": -3.602, "structure_is_from": "the Materials Project"}], "energy_above_that_mixture_meV_per_atom": 78}, "structure": {"cell": {"a": 8.005}, "sites": [["Ba", "8c", 0.25, 0.25, 0.25], ["Sc", "4a", 0, 0, 0], ["As", "4b", 0.5, 0.5, 0.5], ["O", "24e", 0.2661, 0, 0]], "relaxed_in": "r²SCAN", "before_relaxation": {"source": "a calculated one from the Open Quantum Materials Database", "space_group": "Fm-3m", "cell": {"a": 8.028}, "sites": [["Ba", "8c", 0.25, 0.25, 0.25], ["Sc", "4a", 0, 0, 0], ["As", "4b", 0.5, 0.5, 0.5], ["O", "24e", 0.2649, 0, 0]]}}, "notes_on_the_results": {"notes": ["Through its 12 O, Ba shares faces with 6 Ba, 4 Sc and 4 As, and corners with 12 Ba. Through its 6 O, Sc shares faces with 8 Ba, and corners with 6 As. Through its 6 O, As shares faces with 8 Ba, and corners with 6 Sc.", "No moments survive from a start with parallel spins.", "The band gap is indirect, from Γ to X. The least direct gap lies at X."]}, "run_times": {"relaxation_and_ground_state": ["The learned potential PET-MAD, first guess at the structure, which DFT may not use (10 atoms): 17 s on 4 vCPUs (AMD EPYC).", "r²SCAN single point, 2 runs (10 atoms): 6 s (7×7×7 k-mesh) and 7 s (4×4×4 k-mesh, spin-polarised) on 4 vCPUs (AMD EPYC).", "r²SCAN relaxation (10 atoms, 4×4×4 k-mesh, 4 steps): 8 s on 4 vCPUs (AMD EPYC).", "r²SCAN single point with band energies, 2 runs (10 atoms, 4×4×4 k-mesh): 5 s (bands at 6 k-points) and 7 s (bands at 33 k-points) on 4 vCPUs (AMD EPYC).", "Together these used 3.3 vCPU-minutes."]}}